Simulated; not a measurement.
{"formula": "BaMg5Sb4", "space_group": "P-3m1", "property": "electronic permittivity and Born charges", "method": {"name": "HSE06 perturbation theory, with the ions held, on the structure from r²SCAN+rVV10", "program": "dft", "known_error": "In our tests of HSE06 on 19 crystals without moments, the electronic permittivity was typically 2% from the measured one, and at worst 35% too low."}, "notes": ["The indices and the reflectance, at normal incidence, hold well below the gap and above the vibrations, and the polarisability is by Clausius and Mossotti's relation. A single permittivity is a mean over directions, and the single index and the reflectance follow from the mean electronic permittivity. The principal indices are listed lowest first, and the birefringence is their spread.", "Tensors have x along a and y in the plane of a and b, and a Born tensor is that of the atom at its site's listed position, with a row for each direction of the field. An element's sites are numbered in the structure's order.", "The structure's stability wasn't tested in HSE06.", "The values leave out spin–orbit coupling.", "The remaining notes are on the crystal's structure and ground state.", "Without spin–orbit coupling, a narrow gap in r²SCAN+rVV10 of a compound of Sb, Te, Hg or Tl can be too wide as well as too narrow.", "With spin–orbit coupling a gap in r²SCAN+rVV10 is usually too narrow, so it needn't be nearer the real one than the gap without."], "caution": "Some of these results are doubtful; see the notes after them.", "values": {"electronic_permittivity": 10.0, "refractive_index": 3.17, "principal_refractive_indices": [3.131, 3.131, 3.238], "birefringence": 0.107, "reflectance_below_the_gap": 0.27, "electronic_polarisability_Å3_per_formula_unit": 51.9, "electronic_permittivity_tensor": [[9.8, 0, 0], [0, 9.8, 0], [0, 0, 10.5]], "born_charges_e": [{"site": "Ba", "mean": 2.81, "tensor": [[2.28, 0, 0], [0, 2.28, 0], [0, 0, 3.87]]}, {"site": "Mg1", "mean": 3.01, "tensor": [[3.21, 0, 0], [0, 3.21, 0], [0, 0, 2.6]]}, {"site": "Mg2", "mean": 1.61, "tensor": [[1.67, 0, 0], [0, 1.67, 0], [0, 0, 1.48]]}, {"site": "Mg3", "mean": 1.98, "tensor": [[2.03, 0, 0], [0, 2.03, 0], [0, 0, 1.88]]}, {"site": "Sb1", "mean": -3.27, "tensor": [[-3.49, 0, 0], [0, -3.49, 0], [0, 0, -2.84]]}, {"site": "Sb2", "mean": -3.23, "tensor": [[-2.96, 0, 0], [0, -2.96, 0], [0, 0, -3.77]]}]}, "structure": {"cell": {"a": 4.663, "c": 15.387}, "sites": [["Ba", "1a", 0, 0, 0], ["Mg", "1b", 0, 0, 0.5], ["Mg", "2d", "1/3", "2/3", 0.2043], ["Mg", "2d", "1/3", "2/3", 0.6673], ["Sb", "2d", "1/3", "2/3", 0.394], ["Sb", "2d", "1/3", "2/3", 0.8554]], "relaxed_in": "r²SCAN+rVV10", "starting_structure": "a calculated one, made by putting other elements into a structure from the Materials Project or the Crystallography Open Database and relaxing it with the learned potential PET-OMat"}, "ground_state": {"method": "r²SCAN+rVV10", "program": "dft", "energy_above_hull_meV_per_atom": 12, "magnetic_order": "none"}, "notes_on_the_results": {"notes": ["The field's k-mesh was a little too coarse. So the response is corrected by two thirds of the change that r²SCAN shows from that mesh to a converged one, since HSE06's electronic permittivity changed by about that share in our tests. Uncorrected, its mean is 9.84.", "Where the gap without exact exchange is narrow or closed, as it is here, HSE06's electronic permittivity can be far off."]}, "run_times": {"this_property": ["HSE06 single point (10 atoms, 36 k-points): 46 s on 16 vCPUs (AMD EPYC).", "HSE06 DFPT permittivity and Born charges with their ground state, 2 runs (10 atoms): 10 min (36 k-points) and 17 min (72 k-points) on 16 vCPUs (Intel Xeon).", "r²SCAN DFPT permittivity and Born charges with their ground state, 2 runs (10 atoms, 72 k-points): 91 s and 3.2 min (400-point k-mesh for the field's response in a reduced basis) on 16 vCPUs (Intel Xeon).", "Together these used 8.8 vCPU-hours."]}}